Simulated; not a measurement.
{"formula": "Ti4SnSiC2", "space_group": "P-6m2", "property": "relaxed structure and formation energy", "method": {"name": "r²SCAN", "program": "dft", "known_error": "On alloys and other crystals with few anions or none in our tests, it missed measured formation enthalpies by 0.05 eV per atom and volumes by 1.5% on average. Its competing phases and elements may have used any of our builds. Put on one zero, their energies agreed within 0.13 meV per atom in nine of ten, but about one magnetic run in fifty ended in another state."}, "notes": ["A learned potential took the relaxation's first steps, and DFT finished it. No distortion of lower symmetry was looked for, except any that an order of spins or orbitals brings, so the crystal may be unstable against one.", "The values with spin–orbit coupling rest on a further run, with no atom moved. All the others leave it out.", "The hull is built from a list of measured and predicted phases of these elements, in the same method. Most of those were relaxed by a learned potential and then loosely by DFT, which in a few left the potential's cell as it was.", "In our tests the cohesive energies of 22 transition metals missed by 0.4 eV per atom on average, and a compound carries its elements' errors in proportion.", "The states at the Fermi level are averaged over about 0.1 eV.", "A label such as Ti1 counts that element's sites, in the structure's order.", "Our list of phases has no other structure of this formula, so none was compared.", "r²SCAN puts grey tin, the reference for Sn, about 0.1 eV per atom too far below white tin, the metal (against the real difference in Mehl et al., arXiv:2010.07168). So a metal's formation energy can be about 0.1 eV too high for each Sn atom, as our fit to measured intermetallics also finds, with a wide scatter. That changes its energy above the hull only where elemental Sn is a competing phase."], "values": {"formation_energy_eV_per_atom": -0.82, "energy_above_hull_meV_per_atom": 48, "cohesive_energy_eV_per_atom": 6.06, "band_gap_eV": 0.0, "states_at_fermi_level_per_eV_per_atom": 0.41, "unenhanced_sommerfeld_coefficient_mJ_per_K2_per_mol_of_atoms": 0.96, "density_g_per_cm3": 5.42, "volume_Å3_per_atom": 13.87, "magnetic_order": "none", "formation_energy_with_spin_orbit_eV_per_atom": -0.82, "band_gap_with_spin_orbit_eV": 0.0, "states_at_fermi_level_with_spin_orbit_per_eV_per_atom": 0.41, "dimensions_of_bonding": 3, "is_polar": false, "nearest_neighbours_Å": {"Ti–C": 2.12, "Ti–Si": 2.69, "Ti–Sn": 2.95}, "neighbours": {"Ti1": "3 C at 2.14 Å, 3 Si at 2.69 Å and 9 Ti (3 at 2.91 and 6 at 3.11 Å)", "Ti2": "3 C at 2.12 Å, 9 Ti (3 at 2.91 and 6 at 3.11 Å) and 3 Sn at 2.95 Å", "Sn": "6 Ti at 2.95 Å and 6 Sn at 3.11 Å [anticuboctahedron]", "Si": "6 Ti at 2.69 Å [distorted trigonal prism]", "C": "6 Ti (3 at 2.12 and 3 at 2.14 Å) [CTi₆ octahedron, angles 86 to 95°]"}, "shortest_distances_of_other_pairs_Å": {"Si–Si": 3.11}, "lowest_mixture_of_other_formulas": [{"formula": "Ti3SnC2", "space_group": "P6_3/mmc", "share_of_atoms": 0.75, "formation_energy_eV_per_atom": -0.892, "structure_is_from": "the Materials Project"}, {"formula": "TiSi", "space_group": "Pnma", "share_of_atoms": 0.25, "formation_energy_eV_per_atom": -0.796, "structure_is_from": "the Materials Project"}], "energy_above_that_mixture_meV_per_atom": 48}, "structure": {"cell": {"a": 3.108, "c": 13.261}, "sites": [["Ti", "2g", 0, 0, 0.3491], ["Ti", "2h", "1/3", "2/3", 0.1764], ["Sn", "1a", 0, 0, 0], ["Si", "1d", "1/3", "2/3", 0.5], ["C", "2i", "2/3", "1/3", 0.261]], "relaxed_in": "r²SCAN", "before_relaxation": {"source": "a calculated one from the Open Quantum Materials Database", "space_group": "P-6m2", "cell": {"a": 3.113, "c": 13.31}, "sites": [["Ti", "2g", 0, 0, 0.3498], ["Ti", "2h", "1/3", "2/3", 0.1766], ["Sn", "1a", 0, 0, 0], ["Si", "1d", "1/3", "2/3", 0.5], ["C", "2i", "2/3", "1/3", 0.2616]]}}, "notes_on_the_results": {"notes": ["Through its 3 C, each Ti shares edges with 3 Ti, and corners with 9 Ti (Ti–C–Ti 93 to 179°). That count leaves out Sn and Si.", "The formation energy is relative to ω-Ti (lower in r²SCAN than its usual form), grey Sn, diamond Si and graphite.", "No lower state came from starting with parallel spins."]}, "run_times": {"relaxation_and_ground_state": ["The learned potential PET-MAD, first guess at the structure, which DFT may not use (8 atoms): 12 s on 4 vCPUs (AMD EPYC).", "r²SCAN single point, 5 runs (8 atoms): from 7 s (363 k-points, light settings) to 22 s (1,024 k-points) on 4 vCPUs, summing to 69 s.", "r²SCAN relaxation (8 atoms, 432 k-points, 5 steps): 14 s on 4 vCPUs (AMD EPYC).", "r²SCAN relaxation (8 atoms, 1,024 k-points, 4 steps): 10 s on 16 vCPUs (AMD EPYC).", "r²SCAN single point with band energies (8 atoms, 507 k-points, bands at 164 k-points): 16 s on 4 vCPUs (AMD EPYC).", "r²SCAN single point with density of states (8 atoms, 300 k-points, 2,400-point k-mesh for the density of states): 15 s on 4 vCPUs (AMD EPYC).", "r²SCAN+SOC single point with density of states (8 atoms, 300 k-points, 2,400-point k-mesh for the density of states): 14 s on 16 vCPUs (AMD EPYC).", "Together these used 15 vCPU-minutes."]}}